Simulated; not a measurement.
{"formula": "BaMoO4", "space_group": "I4_1/a", "property": "Raman spectrum", "method": {"name": "harmonic modes at Γ, from force constants, Born charges and Raman tensors by perturbation theory in r²SCAN, with Placzek's formula for a powder's areas at 532 nm and 300 K, off resonance", "program": "The DFT code, with our own scripts for the modes, their symmetries and their areas", "known_error": "In our tests on 40 insulators, half of 110 measured Raman lines were met within 1.4%, and nine in ten within 7%; the line of largest area was the one that is measured strongest in 8 of 10 crystals (whose spectra we took from memory), and no efficiency was set against a measured one."}, "notes": ["Strongest means of largest area. Widths aren't calculated, and a narrow line may stand taller.", "The remaining notes are on the crystal's structure and ground state.", "In a wide-gap oxide of Ti, V, Nb, Ta, Mo or W, the gap in r²SCAN is typically 0 to 15% below the measured edge of absorption, by our tests."], "caution": "The crystal's structure or ground state is in some doubt; see the notes after the results.", "structure": {"origin_choice": 2, "cell": {"a": 5.615, "c": 12.761}, "sites": [["Ba", "4a", 0, 0.25, 0.125], ["Mo", "4b", 0, 0.25, 0.625], ["O", "16f", 0.1209, 0.0177, 0.7025]], "relaxed_in": "r²SCAN", "starting_structure": "a measured one from the Crystallography Open Database"}, "values": {"lines_allowed_by_symmetry": 13, "strongest_line_cm-1": 907, "strongest_line_percent_of_area": 32, "strongest_line_efficiency_1e-9_per_cm_per_sr": 250, "total_efficiency_1e-9_per_cm_per_sr": 780, "lines": [{"frequency_cm-1": 77, "symmetry": "Bg", "area_percent_of_strongest": 10, "kinetic_energy_and_motion": "Mo 53%, Ba 25%, O 22%; shifts MoO₄ groups"}, {"frequency_cm-1": 80, "symmetry": "Eg", "area_percent_of_strongest": 15, "kinetic_energy_and_motion": "Ba 67%, O 19%"}, {"frequency_cm-1": 322, "symmetry": "Ag", "area_percent_of_strongest": 60, "kinetic_energy_and_motion": "O 100%; bends MoO₄ groups"}, {"frequency_cm-1": 324, "symmetry": "Bg", "area_percent_of_strongest": 52, "kinetic_energy_and_motion": "O 100%; bends MoO₄ groups"}, {"frequency_cm-1": 359, "symmetry": "Eg", "area_percent_of_strongest": 14, "kinetic_energy_and_motion": "O 88%; bends MoO₄ groups"}, {"frequency_cm-1": 799, "symmetry": "Eg", "area_percent_of_strongest": 22, "kinetic_energy_and_motion": "O 78%, Mo 22%; stretches Mo–O antisymmetrically"}, {"frequency_cm-1": 842, "symmetry": "Bg", "area_percent_of_strongest": 18, "kinetic_energy_and_motion": "O 78%, Mo 22%; stretches Mo–O antisymmetrically"}, {"frequency_cm-1": 907, "symmetry": "Ag", "area_percent_of_strongest": 100, "kinetic_energy_and_motion": "O 100%; stretches Mo–O symmetrically"}], "other_lines_cm-1": [110, 134, 149, 194, 348], "optical_modes_by_where_symmetry_allows_them": {"Raman": "3Ag + 5Bg + 5Eg", "infrared": "4Au + 4Eu", "neither Raman nor infrared": "3Bu"}, "mean_electronic_permittivity": 3.38}, "measured": ["The measured highest Raman-active phonon that isn't an LO mode is 892 cm⁻¹, by Raman scattering, on a single crystal (Frank et al., Crystals, 2019).", "A measured frequency includes anharmonicity, which a harmonic one leaves out, and a mode that the measurement doesn't see can lie higher."], "ground_state": {"method": "r²SCAN", "program": "dft", "energy_above_hull_meV_per_atom": 0, "magnetic_order": "none"}, "notes_on_the_results": {"notes": ["Of the 13 lines, 8 are described in full. What is described has about 92% of the area, and takes in the 8 strongest.", "This crystal's measured lines, matched by symmetry and order, are from Panchal et al. (arXiv:cond-mat/0505443).", "A separate calculation of its harmonic spectrum, by frozen waves, found no imaginary mode at its own wavevectors.", "The remaining notes are on the crystal's structure and ground state.", "Learned potentials relaxed some other structures of this formula and put them higher, and DFT didn't calculate them, so one may still be lower."]}, "run_times": {"this_property": ["r²SCAN DFPT Γ-point phonons, permittivity and Born charges with their ground state (12 atoms, 4×4×4 k-mesh): 2.4 min on 16 vCPUs (Intel Xeon).", "r²SCAN DFPT Raman tensors and χ⁽²⁾ with their ground state (12 atoms, 3×3×3 k-mesh, 4×4×4 k-mesh for the field's response in a reduced basis): 6.4 min on 16 vCPUs (AMD EPYC).", "Together these used 2.4 vCPU-hours."]}}